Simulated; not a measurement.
{"property": "capture of carriers at a defect's level", "host": "zinc-blende InP", "formula": "InP", "space_group": "F-43m", "defect": "Os on a site of In", "symbol": "Os_In", "level": "(+1/0)", "series": ["Capture at the levels of Os_In in zinc-blende InP", "Capture at the (+1/0) level of Os_In in zinc-blende InP, alone and with a neighbouring defect", "Capture at the (+1/0) level of defects on a site of In in zinc-blende InP", "Capture at the (+1/0) level of Os on a cation's site, in several hosts"], "method": "Every value is calculated by DFT, and not measured, in our plane-wave PAW DFT code. Each is under its method's name: the screened hybrid HSE06; DD-r²SCAN, which is r²SCAN with a share of 1/ε∞ = 0.103 of unscreened exact exchange; the middle-range hybrid HISS; or plain r²SCAN, whose gap is too narrow. The cell has 216 sites, on r²SCAN's lattice, with one mean-value k-point and smooth cutoffs centred on 330 eV (HSE06 and HISS) and 540 eV (DD-r²SCAN and r²SCAN). Each charge's start came from a search of many sites, shapes and spins in r²SCAN and HSE06. HSE06 relaxed those starts. To find two states that a downhill path joins, one charge's structure is then given the other charge and relaxed. Each method relaxed both states at those spins, and followed each along the line through the minima, with closed shells kept unpolarised. Lower electronic states were searched for at both minima's structures, and not at the other points. The points take a looser SCF tolerance than the default, which moved a test's energy by under 0.2 meV. Where the carrier leaves its orbital on the defect, the difference of the two curves is extended as a straight line. Levels have Kumagai and Oba's correction (Phys. Rev. B 89, 195205), and count from that method's own band edges. The ions beyond the cell are added, as a second vibration that a point charge displaces, to the relaxation energies, Huang–Rhys factors, light, barriers and cross-sections. Cross-sections follow Alkauskas, Yan and Van de Walle (Phys. Rev. B 90, 075202), on each method's anharmonic curves. All take HSE06's electron–phonon coupling with the bands within 26 meV of the edge, uncorrected for the cell's charge, and a point charge's Sommerfeld factor at HSE06's harmonic mean mass. That analysis is by our own code. There is no spin–orbit coupling, dispersion term, vibrational entropy or narrowing of the gap by vibrations.", "lab_check": {"result": "This kind missed most of the marks that were set before it was compared with measurements. Only its levels passed. The figures are HSE06's, mostly for Si, Ge and GaN, and no gate oxide or silicon nitride was checked.", "levels": "Passed in HSE06 and DD-r²SCAN, and missed in the other two. 55 of 57 were found, and missed by 0.13 eV on average (10% of the gap), and by up to 0.67. DD-r²SCAN's missed by 0.13, HISS's by 0.18 and r²SCAN's by 0.28. Differences within a host missed by 0.14 eV, which is 90% of their mean size, though those over 0.2 eV had the right sign in 93% of pairs. The only three in oxides (Ga₂O₃ and ZnO) were all about 0.4 eV too shallow (34 to 71% of their depth). HSE06's gaps of GaN and AlN are 8% too narrow, and the other hybrids' 5 to 16% too wide. Oxides' gaps may be further off.", "relaxation_energies": "Missed. 20 were too large by 0.17 eV on average (53% of the measured mean), as an offset and not a factor, and the other hybrids' were larger still. In GaN about 0.07 eV of that comes from how the measured ones are defined. Changes within a host were good to 28%, and those over 0.1 eV had the right sign in 96% of pairs. Ten phonon energies were 37% too low, largely as they leave out the ions beyond the cell.", "light": "Missed. All 16 energies were too low, by 0.45 eV on average (17%; DD-r²SCAN's missed by 12% and HISS's by 11%) and by up to 1.3 in ZnO, though changes over 0.2 eV within a host all had the right sign. Ten widths in GaN were within 11% on average, but their order was unreliable.", "cross_sections": "Missed badly. 30 of 44 got a value. The 16 that release under three times their relaxation energy were off by a median factor of 10, and by up to 10⁵. The other 14 were off by a median factor of about 6,000, and by up to 10¹⁰ or more, nearly all too low, as were all 7 at attractive centres.", "barriers": "Missed. The cross-sections' own had a value for only 11, which missed by 0.02 eV on average, or as much as their size. Of the 16 classical barriers on the curves, 8 were under 0.1 eV, and the rest were 0.12 to 2.3 eV. So a high barrier or a small cross-section here doesn't show that the real capture is slow."}, "known_error": "A random sample, of 69 levels of 25 defects, was repeated in HSE06 in a cell about twice as large, at one k-point. In gaps over 2 eV the levels moved by 0.3% of the gap on average, the relaxation energies by 1.5% of their mean and the barriers by 5% of theirs. In narrower gaps those were 1.3%, 7% and 27%, the last mostly in a few cases. Cross-sections typically moved under twofold, but at worst by over 10⁵ (in Ge). By the later, fuller set of those repeats, about one in nine distances between the minima, and one in seven Huang–Rhys factors, moved by 10% or more. Searching 26 crossings in all coordinates changed their barriers by about 20% of their mean, and lowered 5 by over 0.1 eV. In a small cell, VASP's HSE06 repeated 172 sums of the two relaxation energies to 0.3% of their mean in the wider gaps, and to 0.5% in the narrower. In one more it ended in another electronic state, and was 55% higher. A barrier that rests on an extended curve is rough. Searching 47 defects again, with three times the random moves, found a state that was over 0.1 eV lower at 5 of their 154 stable charges (3%), all in oxides.", "definitions": "Q is the mass-weighted distance along the straight line from the higher charge's minimum (x = 0) to the lower's (x = 1). A charge's relaxation energy is its energy at the other's structure above its own minimum. Its phonon energy is from the cell's curvature along Q about that minimum, and its Huang–Rhys factor counts the phonons in its relaxation. A barrier on the curves is the least classical energy at which the two states meet, with the carrier at its band's edge. Tunnelling or a crossing off the line can make a real activation energy far lower, and a repulsive centre's field adds to it. Marcus's is (released − λ)²/4λ, for the mean relaxation energy λ, where the two are within twofold. A capture is inverted if it releases more than the final charge's relaxation energy. Light's energies are vertical ones, between the level and that band's edge. They're given where they lie in the gap and both charges keep the carrier on the defect, and don't show that it glows. A width is at half height, for a Gaussian. It takes one vibration along the line for all those in the cell, and so is narrower than they would give wherever soft and stiff ones both take part. A cross-section is for direct capture by many phonons alone, into one final structure, and is the coefficient over √(3kT/m), with the density-of-states mass. It leaves out capture through excited or hydrogen-like states, other vibrations, Auger capture and light, so a real one can be far larger. The carrier is taken to be in its band, though many oxides trap holes by themselves. A host's atom between the sites, with an empty site beside it, has sometimes just swung aside by about 1 Å, with its bonds whole. A small v is a vacancy.", "notes_with_values_in_HSE06_unless_they_name_another_method": ["Some of these results are doubtful; see the notes after them."], "band_gap_eV": {"HSE06": 1.35, "DD-r²SCAN": 1.48, "HISS": 1.73, "r²SCAN": 1.03}, "level_above_valence_band_eV": {"HSE06": 1.01, "DD-r²SCAN": 1.03, "HISS": 1.11, "r²SCAN": 0.81}, "distance_between_the_minima_u½Å": {"HSE06": 2.44, "DD-r²SCAN": 2.36, "HISS": 2.44, "r²SCAN": 2.23}, "longest_move_of_an_atom_Å": {"HSE06": 0.12, "DD-r²SCAN": 0.11, "HISS": 0.13, "r²SCAN": 0.1}, "part_of_each_relaxation_energy_from_ions_beyond_the_cell_eV": 0.03, "states": [{"charge": 1, "net_spin_μB": 0, "structure_in_HSE06": "One Os lies on a 4-fold site of In, with 4 P at 2.29 Å.", "relaxation_energy_eV": {"HSE06": 0.18, "DD-r²SCAN": 0.17, "HISS": 0.21, "r²SCAN": 0.15}, "phonon_energy_meV": {"HSE06": 14, "DD-r²SCAN": 15, "HISS": 16, "r²SCAN": 14}, "Huang_Rhys_factor": {"HSE06": 11.0, "DD-r²SCAN": 10.0, "HISS": 12.0, "r²SCAN": 9.1}}, {"charge": 0, "net_spin_μB": 1, "structure_in_HSE06": "One Os lies on a 4-fold site of In, with 4 P at 2.29 to 2.33 Å.", "relaxation_energy_eV": {"HSE06": 0.18, "DD-r²SCAN": 0.17, "HISS": 0.21, "r²SCAN": 0.14}, "phonon_energy_meV": {"HSE06": 15, "DD-r²SCAN": 15, "HISS": 16, "r²SCAN": 14}, "Huang_Rhys_factor": {"HSE06": 11.0, "DD-r²SCAN": 10.0, "HISS": 12.0, "r²SCAN": 8.9}}], "electron_capture": {"reaction": "Os_In(+1) + e⁻ → Os_In(0)", "centre": "attractive", "energy_released_eV": {"HSE06": 0.34, "DD-r²SCAN": 0.45, "HISS": 0.62, "r²SCAN": 0.22}, "barrier_rests_on_an_extended_curve_in": "HSE06, DD-r²SCAN, HISS and r²SCAN", "barrier_on_the_curves_eV": {"HSE06": 0.04, "DD-r²SCAN": 0.12, "HISS": 0.21, "r²SCAN": 0.01}, "Marcus's_barrier_eV": {"HSE06": 0.04, "DD-r²SCAN": 0.11, "HISS": 0.21, "r²SCAN": 0.01}, "emitted_light_eV": {"HSE06": 0.17, "DD-r²SCAN": 0.28, "HISS": 0.41, "r²SCAN": 0.07}, "its_width_at_0_K_eV": {"HSE06": 0.13, "DD-r²SCAN": 0.13, "HISS": 0.15}, "absorbed_light_that_frees_the_carrier_eV": {"HSE06": 0.52, "DD-r²SCAN": 0.62, "HISS": 0.83, "r²SCAN": 0.36}, "doubts_on_the_cross_section": "An attractive centre often captures much faster through its hydrogen-like states.", "direct_multiphonon_cross_section_at_300_K_cm²": {"HSE06": 2.1e-16, "DD-r²SCAN": 2.3e-17, "HISS": 1.3e-18, "r²SCAN": 4.5e-16}, "its_range_among_the_hybrids_in_decades": 2.2, "in_HSE06": {"coupling_eV_per_u½Å": 0.0019, "coupling_taken_at": "Os_In(0)", "Sommerfeld_factor_at_300_K": 3.8, "coefficient_at_300_K_cm³_per_s": 8.5e-09, "cross_section_cm²": {"150 K": 1.8e-16, "450 K": 1.9e-16}, "its_activation_energy_near_300_K_eV": 0.0}}, "hole_capture": {"reaction": "Os_In(0) + h⁺ → Os_In(+1)", "centre": "neutral", "energy_released_eV": {"HSE06": 1.01, "DD-r²SCAN": 1.03, "HISS": 1.11, "r²SCAN": 0.81}, "barrier_on_the_curves_eV": {"HSE06": 1.13, "DD-r²SCAN": 1.29, "HISS": 1.15, "r²SCAN": 0.85}, "Marcus's_barrier_eV": {"HSE06": 0.97, "DD-r²SCAN": 1.09, "HISS": 0.99, "r²SCAN": 0.77}, "emitted_light_eV": {"HSE06": 0.83, "DD-r²SCAN": 0.86, "HISS": 0.9, "r²SCAN": 0.67}, "its_width_at_0_K_eV": {"HSE06": 0.14, "DD-r²SCAN": 0.13, "HISS": 0.15, "r²SCAN": 0.13}, "absorbed_light_that_frees_the_carrier_eV": {"HSE06": 1.18, "DD-r²SCAN": 1.2, "HISS": 1.31, "r²SCAN": 0.96}, "doubts_on_the_cross_section": "In HSE06 the capture releases over three times its relaxation energy, where one vibration gives far too little, and other routes usually take over.", "direct_multiphonon_cross_section_at_300_K_cm²": {"HSE06": "under 1e-24", "DD-r²SCAN": "under 1e-24", "HISS": "under 1e-24", "r²SCAN": 3.3e-23}, "in_HSE06": {"coupling_eV_per_u½Å": 0.011, "coupling_taken_at": "Os_In(+1)", "Sommerfeld_factor_at_300_K": 1.0}}, "agreement_between_methods": {"the_level_lies": {"in the gap's upper half": "HSE06, DD-r²SCAN, HISS and r²SCAN"}, "the_lower_barrier_on_the_curves_is": {"the electron's": "HSE06, DD-r²SCAN, HISS and r²SCAN"}, "the_electron's_capture_is": {"inverted": "HSE06, DD-r²SCAN, HISS and r²SCAN"}, "the_hole's_capture_is": {"inverted": "HSE06, DD-r²SCAN, HISS and r²SCAN"}, "range_of_λ_among_the_hybrids_as_percent_of_its_mean": 19}, "atoms_in_HSE06": {"orbital_that_takes_the_carrier": "By Löwdin's projections at x = 0.5 and one k-point, which can make like atoms differ, it has 35% on Os1 (mostly d) and 17% on P4 (mostly p), and 7% on the half of the atoms that is furthest from the defect.", "bonds_and_near_distances_that_change_most_Å_from_+1_to_0": ["In4–P4 2.638 → 2.587", "In5–P4 2.638 → 2.588", "In6–P4 2.638 → 2.589", "In3–P1 2.637 → 2.591", "In1–P3 2.637 → 2.592", "In2–P2 2.637 → 2.593"], "columns": "atom | place at x = 0, in Å from the defect's middle | move to x = 1, in Å | moments at x = 0 and 1, in μB | Bader charges likewise", "nearest_atoms": ["Os1 | 0.00 0.00 0.00 | -0.04 0.05 -0.05 | 0.00 0.46 | 0.16 0.14", "P1 | 1.32 -1.32 -1.33 | 0.01 -0.01 0.06 | 0.00 0.03 | -0.69 -0.69", "P2 | -1.32 -1.32 1.32 | 0.06 -0.01 0.01 | 0.00 0.03 | -0.69 -0.69", "P3 | 1.32 1.33 1.32 | 0.01 -0.06 0.01 | 0.00 0.03 | -0.69 -0.69", "P4 | -1.32 1.32 -1.32 | -0.07 0.07 -0.07 | 0.00 0.08 | -0.69 -0.82", "In1 | 2.92 -0.02 2.92 | 0.00 0.01 0.00 | 0.00 0.04 | 0.97 0.96", "In2 | 0.02 -2.92 2.92 | -0.01 0.00 0.00 | 0.00 0.04 | 0.97 0.96", "In3 | 2.92 -2.92 0.02 | 0.00 0.00 -0.01 | 0.00 0.04 | 0.97 0.96", "In4 | -2.92 2.92 0.02 | -0.02 0.02 -0.04 | 0.00 0.01 | 0.97 0.97", "In5 | -2.92 -0.02 -2.92 | -0.02 0.04 -0.01 | 0.00 0.01 | 0.97 0.97", "In6 | 0.03 2.92 -2.92 | -0.04 0.01 -0.01 | 0.00 0.01 | 0.97 0.97"]}, "curves_in_HSE06": {"columns": "x | Q in u½Å | the cell's energy in eV above its own minimum, of Os_In(+1) | of Os_In(0). Brackets mark a point that the curve leaves out, as one charge's electrons are changing their state there or before it, and a dash one that wasn't obtained.", "points": ["-4.25 | -10.39 | 2.587 | –", "-3.09 | -7.56 | 1.393 | –", "-2.01 | -4.91 | 0.596 | –", "-0.97 | -2.36 | 0.139 | (0.422)", "0.00 | 0.00 | 0.000 | 0.147", "0.25 | 0.61 | 0.009 | 0.084", "0.50 | 1.22 | 0.037 | 0.038", "0.75 | 1.83 | 0.084 | 0.009", "1.00 | 2.44 | 0.150 | 0.000", "1.96 | 4.80 | 0.581 | 0.145", "2.95 | 7.22 | 1.316 | 0.606", "3.95 | 9.65 | 2.359 | 1.403", "5.00 | 12.21 | 3.774 | 2.600"]}, "host_crystal": {"primitive_cell_Å": ["2.9534 -2.9534 0.0000", "-2.9534 0.0000 -2.9533", "2.9534 2.9534 0.0000"], "supercell_matrix": [[-3, -6, -3], [-3, 0, 3], [-3, 0, -3]], "nearest_image_Å": 17.7, "means_over_directions_in_r²SCAN": {"optical_permittivity": 9.74, "static_permittivity": 12.7, "mean_longitudinal_optical_phonon_meV": 42}, "masses_of_one_band_and_valley_in_HSE06": {"electron": {"density_of_states": 0.081, "harmonic_mean": 0.081}, "hole": {"density_of_states": 0.68, "harmonic_mean": 0.17}}}, "notes_on_the_results": {"notes_with_values_in_HSE06_unless_they_name_another_method": ["In this host bonds that should be equal can come out slightly unequal. "]}, "run_times": ["HSE06 relaxation and search for lower electronic states in our DFT code, 3 runs (216 atoms): 34 to 52 s each on one H100.", "HSE06 in our DFT code: both charges' relaxations, the points of both curves, and the searches for lower electronic states (216 atoms): 339 s on one H100.", "HSE06 relaxation of the perfect supercell, and band edges in the primitive cell, in our DFT code (216 atoms): 14 s on one H100.", "HSE06 electron–phonon couplings with the band edges in our DFT code (216 atoms): 249 s on one H100.", "DD-r²SCAN in our DFT code: both charges' relaxations, the points of both curves, and the searches for lower electronic states (216 atoms): 789 s on one H100.", "DD-r²SCAN relaxation of the perfect supercell, and band edges in the primitive cell, in our DFT code (216 atoms): 19 s on one H200.", "HISS in our DFT code: both charges' relaxations, the points of both curves, and the searches for lower electronic states (216 atoms): 585 s on one H100.", "HISS relaxation of the perfect supercell, and band edges in the primitive cell, in our DFT code (216 atoms): 26 s on one H100.", "r²SCAN in our DFT code: both charges' relaxations, the points of both curves, and the searches for lower electronic states (216 atoms): 4,290 s on 32 vCPUs (AMD EPYC 9755).", "r²SCAN relaxation of the perfect supercell, and band edges in the primitive cell, in our DFT code (216 atoms): 64 s on 32 vCPUs (Intel Xeon)."]}